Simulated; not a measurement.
{"formula": "Zn2CrO4", "space_group": "Imma", "property": "electric field gradients and quadrupole couplings", "method": {"name": "r²SCAN+U (U = 1 eV on Cr)", "program": "dft", "known_error": "In our tests on 74 crystals, none a known magnet or with a U, 83 quadrupole couplings lay typically 10% from the measured ones, but small ones can be far off, and in four salts with nearly degenerate d orbitals Fe's Mössbauer splittings were mostly 1.6 to 3 times too large."}, "notes": ["The gradients are for atoms at rest. Vzz is the tensor's principal value of largest size. A coupling is the size of eQVzz/h, for the isotope's tabulated quadrupole moment Q (Stone, IAEA, INDC(NDS)-0833, 2021). A site's number counts its element's sites in the structure's order.", "The gradients are those of the magnetic state, whose order, uneven filling of the orbitals or slight distortion can give a site a gradient or an asymmetry that the structure's symmetry forbids. Where it makes a site's atoms differ, the largest is given. An NQR line leaves out the hyperfine field of that order, which would split it.", "The remaining notes are on the crystal's structure and ground state.", "r²SCAN+U can choose the wrong magnetic order, or give one to a crystal that really has none."], "caution": "Some of these results are doubtful; see the notes after them.", "structure": {"cell": {"a": 5.827, "b": 5.881, "c": 8.493}, "sites": [["Zn", "4c", 0.25, 0.25, 0.25], ["Zn", "4e", 0, 0.25, 0.6356], ["Cr", "4a", 0, 0, 0], ["O", "8h", 0, 0.0121, 0.223], ["O", "8i", 0.2236, 0.25, 0.999]], "relaxed_in": "r²SCAN+U (U = 1 eV on Cr)", "starting_structure": "a calculated one from the Alexandria database"}, "values": {"sites": {"Zn1": {"Vzz_1e21_V_per_m2": 2.39, "asymmetry": 0.47, "Vzz_axis": "at 73° to its shortest bond (to O)", "isotope": "67Zn", "quadrupole_coupling_size_MHz": 7.06, "highest_NQR_line_MHz": 2.04}, "Zn2": {"Vzz_1e21_V_per_m2": -1.26, "asymmetry": 0.5, "Vzz_axis": "along c", "isotope": "67Zn", "quadrupole_coupling_size_MHz": 3.72, "highest_NQR_line_MHz": 1.07}, "Cr": {"Vzz_1e21_V_per_m2": -6.22, "asymmetry": 0.94, "isotope": "53Cr", "quadrupole_coupling_size_MHz": 22.6, "highest_NQR_line_MHz": 12.8}, "O1": {"Vzz_1e21_V_per_m2": -2.07, "asymmetry": 0.34, "isotope": "17O", "quadrupole_coupling_size_MHz": 1.28, "highest_NQR_line_MHz": 0.376}, "O2": {"Vzz_1e21_V_per_m2": -3.55, "asymmetry": 0.68, "isotope": "17O", "quadrupole_coupling_size_MHz": 2.2, "highest_NQR_line_MHz": 0.614}}}, "ground_state": {"method": "r²SCAN+U", "program": "dft", "energy_above_hull_meV_per_atom": 64, "magnetic_order": "ferromagnetic"}, "notes_on_the_results": {"notes": ["At Cr, O1 and O2, a coarser mesh of k-points may change the gradient by up to a quarter, or by 0.04 × 10²¹ V/m² where it is small.", "Where the asymmetry is near 1, Vzz's sign and axis say little.", "The remaining notes are on the crystal's structure and ground state.", "The electrons with a U may settle in several states, and this is the lowest that a search found in this cell.", "The crystal comes out as a metal with its U, which suits insulators: a U favours moments, and an order of charges or orbitals that would open a gap can be missed."]}, "run_times": {"this_property": ["r²SCAN+U single point with electric field gradients, 2 runs (14 atoms, spin-polarised): 30 s (576 k-points) and 54 s (11×11×11 k-mesh) on 16 vCPUs (AMD EPYC)."]}}